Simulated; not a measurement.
{"formula": "Ti3GeN", "space_group": "Cmcm", "property": "orbital make-up of the electronic states", "method": {"name": "r²SCAN, with Löwdin's projections of the states", "program": "our DFT code", "known_error": "In our tests on 61 crystals, our DFT code and VASP agreed within 0.05 eV on a centre and 1 point on a share nine times in ten, but another choice of orbitals often changes a share by 10 to 60% of itself, and typically moves a centre by 0.1 eV, or by 0.3 for an early metal's d and 0.7 for a metal's p."}, "notes": ["Our DFT code projects the states on free atoms' orbitals, made orthogonal by Löwdin's method, and our own script averages over energy, so counts and shares are approximate.", "A shell's centre is the mean energy of the middle 80% of its filled states, over all its element's atoms, and its marks are the means around their 10% and 90% points. Its count includes its share of the bonds, so a formally empty shell has one too.", "What a shell has below the lowest energy that is counted, as in the 2s bands of N, O and F, is left out, so its count can be short.", "Energies are from the Fermi level, and states are counted down to −12 eV, or −17 for Ge 4s. A shell may have gaps between its marks, so its centre is a mean and needn't be a level. Weight in a distant band can pull a mark far out, and the centre too.", "Densities of states are of both spins, and are converged to about 5%, except beside narrow peaks and in dips. Those at the Fermi level are averaged over about 0.1 eV, so beside a steep edge they take in its tail.", "The rest of the states lies in shells that aren't named, such as most elements' outer s, or in no orbital, as between the atoms. Most metals' empty p shells aren't projected on, so their neighbours' counts and shares take in part of that weight."], "values": {"filled_shells": {"Ti 3d": {"electrons_per_atom": 2.8, "centre_eV": -2.11, "lower_mark_eV": -5.7, "upper_mark_eV": -0.3}, "Ge 4s": {"electrons_per_atom": 1.4, "centre_eV": -9.38, "lower_mark_eV": -10.4, "upper_mark_eV": -6.5}, "Ge 4p": {"electrons_per_atom": 3.2, "centre_eV": -3.22, "lower_mark_eV": -5.4, "upper_mark_eV": -1.7}, "N 2p": {"electrons_per_atom": 4.1, "centre_eV": -5.32, "lower_mark_eV": -6.2, "upper_mark_eV": -3.8}}, "states_at_the_fermi_level_per_eV_per_atom": 0.47, "mean_states_per_eV_per_atom_in_ranges_from_the_fermi_level": {"−1.5 to 0 eV": 0.66, "−0.3 to 0 eV": 0.57, "0 to 0.3 eV": 0.41, "0 to 1.5 eV": 0.65}, "shares_at_the_fermi_level_percent": {"Ti 3d": 88, "Ge 4p": 5, "N 2p": 1, "the rest": 4}, "states_at_the_fermi_level_per_eV_per_atom_of_its_element": {"Ti 3d": 0.7, "Ge 4s": 0.008, "Ge 4p": 0.13, "N 2p": 0.034}}, "structure": {"cell": {"a": 3.17, "b": 10.455, "c": 8.065}, "sites": [["Ti", "4c", 0, 0.049, 0.25], ["Ti", "8f", 0, 0.373, 0.0479], ["Ge", "4c", 0, 0.7459, 0.25], ["N", "4a", 0, 0, 0]], "relaxed_in": "r²SCAN", "starting_structure": "a calculated one, made by putting other elements into a structure from the Materials Project or the Crystallography Open Database and relaxing it with the learned potential PET-OMat"}, "ground_state": {"method": "r²SCAN", "program": "our DFT code", "energy_above_hull_meV_per_atom": 0, "magnetic_order": "none"}, "notes_on_the_results": {"notes": ["Within 1.5 eV of the Fermi level the density of states, per eV and atom and averaged over about 0.1 eV, is highest (1.18) at the upper end of that range. Within 1.5 eV of the Fermi level it is lowest (0.41) at +0.15 eV."]}, "run_times": {"this_property": ["Our DFT code, r²SCAN single point with density of states (10 atoms, 720 k-points, 3,872-point k-mesh for the density of states): 30 s on 16 vCPUs (AMD EPYC)."]}}